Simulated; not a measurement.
{"formula": "C16H13ClO2S", "space_group": "P-1", "property": "Bader charges", "method": {"name": "r²SCAN+rVV10, with Bader's analysis of the density", "program": "our DFT code", "known_error": "In our tests on over 100 crystals, our DFT code's and VASP's mean charges of an element differed by 0.01 e in the median, and by about 0.3 e at most, in perchlorates, where our DFT code's match a calculation with all the electrons."}, "notes": ["Sites are numbered by element in the order of the structure's list, and are given only where an element's atoms differ by 0.05 e or more.", "A Bader charge is not an oxidation state: in a salt it's usually smaller, and in an alloy it also counts how the atoms share the space.", "Our own script averages the atoms' charges, and gives any maximum of the density on a bond between two like atoms of a non-metal or metalloid to those atoms.", "The remaining notes are on the crystal's structure and ground state.", "In a crystal of molecules, the gap in r²SCAN+rVV10 was typically 35 to 45% narrower than by G₀W₀ in our tests."], "caution": "The crystal's structure or ground state is in some doubt; see the notes after the results.", "structure": {"cell": {"a": 8.394, "b": 7.443, "c": 10.994, "alpha": 90, "beta": 96.54, "gamma": 109.34}, "sites": [["C", "2i", -0.0142, 0.245, 0.4682], ["C", "2i", 0.0031, 0.2308, 0.2455], ["C", "2i", 0.0694, 0.8421, 0.8712], ["C", "2i", 0.0867, 0.8325, 0.6537], ["C", "2i", 0.0817, 0.7493, 0.4241], ["C", "2i", 0.0581, 0.3408, 0.6684], ["C", "2i", 0.0757, 0.3859, 0.7936], ["C", "2i", 0.2325, 0.9773, 0.8923], ["C", "2i", 0.248, 0.9718, 0.6743], ["C", "2i", 0.2031, 0.3881, 0.6072], ["C", "2i", 0.2395, 0.4768, 0.8498], ["C", "2i", 0.3101, 0.0487, 1.0197], ["C", "2i", 0.3203, 0.0416, 0.7919], ["C", "2i", 0.3195, 0.0395, 0.3364], ["C", "2i", 0.3662, 0.4789, 0.663], ["C", "2i", 0.3831, 0.5239, 0.7875], ["H", "2i", 0.0332, 0.644, 0.1562], ["H", "2i", -0.0005, 0.2113, 0.0514], ["H", "2i", 0.1266, 0.3418, 0.2593], ["H", "2i", 0.2388, 0.128, 0.0599], ["H", "2i", 0.2201, 1.0181, 0.2597], ["H", "2i", 0.3171, 0.0296, 0.5978], ["H", "2i", 0.3056, 0.1362, 0.4057], ["H", "2i", 0.4415, 0.1421, 1.0218], ["H", "2i", 0.3077, 0.9294, 0.0784], ["H", "2i", 0.4453, 0.1497, 0.8048], ["H", "2i", 0.4457, 0.0936, 0.3066], ["H", "2i", 0.4922, 0.4082, 0.1628], ["H", "2i", 0.5232, 0.4914, 0.3855], ["O", "2i", 0.1598, 0.3288, 0.4867], ["O", "2i", 0.3088, 0.6839, 0.301], ["S", "2i", 0.2987, 0.8122, 0.4026], ["Cl", "2i", 0.268, 0.5378, 1.006]], "relaxed_in": "r²SCAN+rVV10", "starting_structure": "a measured one from the Crystallography Open Database"}, "values": {"mean_charges_e": {"C": 0.03, "H": 0.07, "O": -1.24, "S": 1.38, "Cl": -0.26}, "charges_of_unlike_sites_e": {"C1": 0.45, "C2": -0.04, "C3": -0.04, "C4": 0.02, "C5": -0.18, "C6": 0.01, "C7": 0.05, "C8": -0.01, "C9": -0.04, "C10": 0.44, "C11": 0.04, "C12": -0.02, "C13": -0.03, "C14": -0.2, "C15": 0.03, "C16": 0.02, "H1": 0.1, "H2": 0.05, "H3": 0.1, "H4": 0.02, "H5": 0.08, "H6": 0.03, "H7": 0.08, "H8": 0.03, "H9": 0.03, "H10": 0.08, "H11": 0.08, "H12": 0.08, "H13": 0.09, "O1": -1.15, "O2": -1.33}, "mean_basin_volumes_Å3": {"C": 10.2, "H": 6.2, "O": 16.1, "S": 16.1, "Cl": 28.4}}, "ground_state": {"method": "r²SCAN+rVV10", "program": "our DFT code", "energy_above_hull_meV_per_atom": 219, "magnetic_order": "none"}, "notes_on_the_results": {"notes": ["The remaining notes are on the crystal's structure and ground state.", "The crystal's relaxation moved far from the starting structure.", "Its volume ends 6% smaller and its cell's b ends 8% shorter than in the measured structure from which it began. The calculation leaves out thermal and zero-point expansion."]}, "run_times": {"this_property": ["Our DFT code, r²SCAN+rVV10 single point with Bader charges (66 atoms, 60 k-points): 28 s on 16 vCPUs (AMD EPYC)."]}}